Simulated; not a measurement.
{"formula": "Sr2Zr3O8", "space_group": "C2/m", "property": "point defect", "of": {"defect": "Zr on Sr's site"}, "method": {"name": "DD-RSH-CAM supercell at one k-point, with the atoms held where r²SCAN left them after a search in PBEsol, and corrected for its size", "program": "VASP 6.6.1, with our DFT code for the band gap and the permittivities, and pydefect 0.10.1 for the correction"}, "notes": ["Charges from +2 to 0 were calculated, in a supercell of 65 atoms whose images lie 10.0 Å apart. There, at one mean-value k-point, away from Γ, VASP relaxed eleven defect structures with PBEsol, and then, with r²SCAN, the best at each charge that the defect held. A relaxation stops, often at its first step in the second functional, once it is predicted to gain under 4 meV more in the first or 8 meV in the second, and that gain is counted. One that runs out of steps may have up to 50 meV left. The size correction (after Kumagai and Oba) uses a static permittivity of 9.8 to 19.8 by axis.", "Where Zr has a partly filled d or f shell, its levels are less sure, since its structures and spins come from semilocal functionals, and a hybrid too can misplace such a shell.", "Only the nearest neighbours are listed, so longer bonds may be left out.", "The remaining notes are on the crystal's structure and ground state.", "The gap in r²SCAN is typically 20 to 30% too narrow, by our tests."], "caution": "Some of these results are doubtful; see the notes after them.", "structure": {"cell": {"a": 11.857, "b": 6.581, "c": 5.492, "beta": 110.93}, "sites": [["Sr", "4i", 0.2801, 0, 0.842], ["Zr", "2a", 0, 0, 0], ["Zr", "4h", 0, 0.2631, 0.5], ["O", "4i", 0.0966, 0, 0.4079], ["O", "4i", 0.3972, 0, 0.5465], ["O", "8j", 0.1037, 0.2163, 0.8916]], "relaxed_in": "r²SCAN", "starting_structure": "a guess, made by putting other elements into a structure that a learned potential had relaxed, and scaling its cell"}, "values": {"host_band_gap_eV": 7.19, "stable_charges": [2, 1, 0], "further_charges_may_be_stable": true, "transition_levels": [{"charges": "+2/+1", "above_valence_band_eV": 6.17, "below_conduction_band_eV": 1.02}, {"charges": "+1/0", "above_valence_band_eV": null, "below_conduction_band_eV": null}]}, "ground_state": {"method": "r²SCAN", "program": "our DFT code", "energy_above_hull_meV_per_atom": 62, "magnetic_order": "none"}, "notes_on_the_results": {"notes": ["VASP then ran DD-RSH-CAM on three of the defect's structures and on the perfect cell, with the atoms held. Those are the states that were stable in r²SCAN or might become so, with any other spin that lay lowest in PBEsol but that neither of the two could hold, and the hybrid hasn't tested any other charge. The valence-band top is the perfect cell's highest level, moved by r²SCAN's step from its k-point to the true top, and the gap of 7.2 eV is DD-RSH-CAM's by our DFT code. DD-RSH-CAM's share of exact exchange falls from 100% at short range to 27% at long range, which is the inverse of the crystal's electronic permittivity, and is half way between at 0.3 Å. Where a band edge is made of d levels whose shell isn't full, DD-RSH-CAM's gap can be far too wide: by 1 to 3 eV in the monoxides from MnO to NiO (Liu et al., 2020, J. Phys.: Condens. Matter 32, 015502). In our tests it is 0.7 eV too wide in TiO₂, whose shell is empty, and in LiCoO₂, whose cobalt has no moment, it is 6.5 eV where HSE06 gives 4.2.", "As the Fermi level rises through the gap, the defect's charge goes from +2 to +1, then 0. (+2/+1) lies 6.17 eV above the valence-band top and 1.02 eV below the conduction-band bottom. (+1/0) isn't settled: at a charge of 0, a further electron may well be held like the one before it, but this method can't show by how much. It isn't known whether the defect can turn negative.", "Counting from the valence-band top, the study from r²SCAN's energies, in HSE06's gap of 5.5 eV, has (+2/+1) at 4.54 eV; (+1/0) not settled. That puts (+2/+1) 0.96 eV below HSE06's conduction-band bottom. That study's energy at a charge of +1 isn't plain r²SCAN's, whose self-interaction tends to spread a carrier. The trapped electron's energy is taken from its orbital, as calculated in the same structure without that carrier.", "At a charge of +2, it has 6 O at 2.10 to 2.43 Å, where Sr had 6 O at 2.47 to 2.62 Å. At a charge of +1, with one unpaired electron and 79% of the atoms' spin on two Zr, it has 6 O at 2.13 to 2.44 Å, where Sr had 6 O at 2.47 to 2.62 Å.", "With self-interaction taken out, the study in r²SCAN traps an electron 0.96 eV from the conduction-band bottom, at a charge of +1. Methods can differ by half an eV or more on such a carrier, even on one structure."], "on_the_method": {"known_error": "This sort of defect wasn't checked systematically, but donors' levels deeper than 0.1 eV were 0.4 eV from measured ones on average, and anion vacancies' 0.2 eV."}}, "run_times": {"this_property": ["Our DFT code, r²SCAN DFPT permittivity and Born charges with their ground state (13 atoms, 48 k-points, further k-points of its own for the field's response): 11 s on 16 vCPUs (AMD EPYC).", "Our DFT code, RPA@r²SCAN dielectric matrix at one q-point with its ground state (13 atoms, 4 k-points, 835 empty bands, 150 eV screening cutoff): 17 s on 16 vCPUs (AMD EPYC).", "Our DFT code, DD-RSH-CAM single point (13 atoms, 30 k-points): 34 s on 16 vCPUs (AMD EPYC).", "Our DFT code, DD-RSH-CAM's screened stand-in single point with band energies (13 atoms, 30 k-points, bands at 6 k-points): 64 s on 16 vCPUs (AMD EPYC).", "Our DFT code, r²SCAN single point (13 atoms, 48 k-points): 6 s on 4 vCPUs (AMD EPYC).", "Our DFT code, HSE06 single point with band energies (13 atoms, 30 k-points, bands at 6 k-points): 82 s on 16 vCPUs (AMD EPYC).", "Our DFT code, r²SCAN single point with band energies (13 atoms, 100 k-points, bands at 4 k-points): 10 s on 4 vCPUs (AMD EPYC).", "Our DFT code, r²SCAN DFPT Γ-point phonons, permittivity and Born charges with their ground state (13 atoms, 48 k-points, further k-points of its own for the field's response): 20 s on 16 vCPUs (AMD EPYC).", "pydefect, finite-size charge corrections, 18 runs: 2 to 4 s each on 4 vCPUs (AMD EPYC), summing to 49 s.", "Its runs, timed or not, include those on the perfect crystal, and the semilocal search for the defect's structures."]}}